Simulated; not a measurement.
{"formula": "Mg2Mo3O8", "space_group": "P6_3mc", "property": "doping limits", "method": {"name": "r²SCAN supercells of the charged native defects, at one k-point, corrected for their size, and set against HSE06's band edges", "program": "VASP 6.6.1, with our DFT code for the band edges and the permittivity, and pydefect 0.10.1 for the correction", "known_error": "Where two crystals' limits differed by 0.75 eV or more, the one with the lower value had reached the higher measured carrier density in 26 of 26 p-type pairs, mostly against three oxides, and 36 of 47 n-type ones, and in wide gaps the limits can be too hopeful by 0.7 eV or more."}, "notes": ["The limits are from vacancies of Mg, Mo and O; interstitial Mg, Mo and O; the antisites O on Mg, O on Mo, Mg on O, Mo on O, Mo on Mg and Mg on Mo. Of the sites of O, only three were calculated. Net charges are in brackets, with any spin. With its electrons paired, each is taken at its usual charges, or, if it has none, at growing charges of both signs, up to one that is too great for it, and beyond 4 only as far as its ions' full charges lead. Unpaired electrons are tried where one of those states has a level for them. A listed state needn't be the defect's stable one anywhere in the gap, and at a high charge may include carriers that the host traps beside it. The supercell has 78 atoms, and its images lie 9.9 Å apart. There, at one mean-value k-point, away from Γ, VASP relaxed 129 defect structures with PBEsol, and then, with r²SCAN, each defect's best at each charge that it held. A relaxation stops, often at its first step in the second functional, once it is predicted to gain under 4 meV more in the first or 8 meV in the second, and that gain is counted. One that runs out of steps may have up to 50 meV left. The size correction (after Kumagai and Oba) uses a static permittivity of 6.8 to 13.8 by axis.", "A limit is the Fermi level at which the first of these native defects costs nothing, and says nothing of whether a dopant dissolves or is shallow.", "Aligned by the mean electrostatic potential, HSE06's valence-band top lies 0.58 eV below r²SCAN's, and its conduction-band bottom 0.41 eV above r²SCAN's, whose gap is 1.99 eV with the supercell's settings. HSE06 can make a gap this wide too narrow, and both limits too hopeful. In our tests the limits were up to 0.7 eV too hopeful in main-group oxides and nitrides, and the gaps fell shortest in salts, while those of titanates and a tantalate were about right. The chemical potentials are bounded by the crystal's competing phases, calculated in our DFT code with r²SCAN at 0 K, and by O₂ at 1000 K and 1 bar, with free energies from CODATA and the NIST-JANAF tables. Any lower form of its own formula is ignored.", "The remaining notes are on the crystal's structure and ground state.", "The gap in r²SCAN is typically 20 to 30% too narrow, by our tests."], "caution": "Some of these results are doubtful; see the notes after them.", "structure": {"cell": {"a": 5.754, "c": 9.923}, "sites": [["Mg", "2b", "1/3", "2/3", 0], ["Mg", "2b", "1/3", "2/3", 0.4355], ["Mo", "6c", 0.1455, 0.8545, 0.6968], ["O", "2a", 0, 0, 0.0543], ["O", "2b", "1/3", "2/3", 0.8024], ["O", "6c", 0.1674, 0.8326, 0.3138], ["O", "6c", 0.4875, 0.5125, 0.5806]], "relaxed_in": "r²SCAN", "starting_structure": "a measured one from the Crystallography Open Database"}, "values": {"host_band_gap_eV": 2.98, "p_type_limit_above_valence_band_eV": 0.55, "n_type_limit_below_conduction_band_eV": -0.31, "growth_for_these_limits": "the best for each doping", "are_only_lower_bounds": true}, "ground_state": {"method": "r²SCAN", "program": "our DFT code", "energy_above_hull_meV_per_atom": 0, "magnetic_order": "none"}, "notes_on_the_results": {"notes": ["p-type limit: 0.55 eV, counted from the valence-band top into the gap. With the Fermi level there, Mo on Mg (2+, spin 1) costs nothing. This is in the growth that favours p-type doping most, with chemical potentials, counted from the elements at 0 K, of −3.52 eV for Mg, −1.72 eV for Mo and −2.43 eV for O, in equilibrium with solid MgO from the Materials Project and solid MgMoO₄ from the Materials Project.", "In that growth, with the Fermi level at the valence-band top, the formation energies, in the order in which the donors would pin it, are −1.11 eV for Mo on Mg (2+, spin 1), −1.52 eV for Mo on Mg (3+, spin 1/2), −0.43 eV for interstitial Mg (2+), −0.14 eV for Mo on Mg (+, spin 3/2), 0.21 eV for Mg on O (4+), 0.50 eV for interstitial Mo (5+, spin 1/2), 0.70 eV for interstitial Mo (4+), 1.41 eV for Mo on O (6+), 0.76 eV for Mg on O (3+, spin 1/2), 0.56 eV for the O vacancy (2+), 1.81 eV for Mo on O (5+, spin 1/2), 1.25 eV for interstitial Mo (3+, spin 1/2), 1.98 eV for Mo on O (4+, spin 1), 1.14 eV for Mg on O (2+), 2.67 eV for Mo on O (3+, spin 1/2), 2.36 eV for Mo on O (2+), 1.39 eV for interstitial Mg (+, spin 1/2), 1.95 eV for the O vacancy (+, spin 1/2), 2.67 eV for Mg on O (+, spin 1/2), 3.56 eV for Mo on O (+, spin 1/2) and 7.92 eV for O on Mg (2+). Where a defect costs more at a greater charge, by these energies it never takes that charge with the Fermi level in the gap. Mo on Mg (2+, spin 1) has 6 O at 1.99 to 2.07 Å, where Mg had 6 O at 2.05 to 2.11 Å.", "n-type limit: −0.31 eV, counted from the conduction-band bottom into the gap, and so inside the band. Only with the Fermi level there would the Mg vacancy (2−) cost nothing. In a gap this wide, the error in that edge leaves it open whether n-type doping is hindered. This is in the growth that favours n-type doping most, with chemical potentials, counted from the elements at 0 K, of −2.66 eV for Mg, 0.00 eV for Mo and −3.29 eV for O, in equilibrium with elemental Mo and solid MgO from the Materials Project.", "In that growth, with the Fermi level at the conduction-band bottom, the formation energies, in the order in which the acceptors would pin it, are 0.63 eV for the Mg vacancy (2−), 0.86 eV for Mg on Mo (2−), 1.70 eV for Mo on O (2−), 1.75 eV for Mg on O (2−, spin 1), 0.92 eV for Mg on Mo (−, spin 1/2), 1.90 eV for the Mo vacancy (2−), 1.77 eV for Mo on O (−, spin 1/2), 3.59 eV for interstitial O (2−), 2.08 eV for Mg on O (−, spin 1/2), 8.41 eV for O on Mg (4−), 2.73 eV for the Mo vacancy (−, spin 1/2), 6.36 eV for O on Mg (2−), 6.99 eV for O on Mo (2−), 4.32 eV for interstitial O (−, spin 1/2), 7.83 eV for O on Mg (−, spin 1/2) and 7.84 eV for O on Mo (−, spin 1/2). Where a defect costs more at a greater charge, by these energies it never takes that charge with the Fermi level in the gap. Around the Mg vacancy (2−), its 4 nearest O (at first 1.96 Å away) move about 0.1 Å outwards.", "O on Mg (4+), O on Mg (+), O on Mg (3+), O on Mo (2+), O on Mo (+) and Mo on O (7+) are left out, since each doesn't hold that charge here, and takes electrons from the valence band or from distant atoms. The Mo vacancy (4−), the Mo vacancy (3−), O on Mg (3−), O on Mo (4−), O on Mo (3−), Mg on O (4−), Mg on O (3−), Mo on O (4−) and Mo on O (3−) are left out, since each doesn't hold that charge here, and gives electrons to the conduction band or to distant atoms. Whether a defect holds a charge was tested only in PBEsol or r²SCAN, so a state that is left out might be held with the Fermi level between r²SCAN's band edge and HSE06's. Both limits lie beyond r²SCAN's own band edges, so such a state could pin the Fermi level sooner. A hole or an electron in a wide orbital that is made of a band's own states is taken to move with that band's edge from r²SCAN to HSE06. The formation energies above include that change, which is 1.17 eV for O on Mg (2+).", "A self-trapped hole in the perfect crystal, which isn't counted here, costs nothing with the Fermi level 0.61 eV above the valence-band top, so by this method it pins the Fermi level there first.", "A self-trapped electron in the perfect crystal, which isn't counted here, costs nothing with the Fermi level 0.42 eV below the conduction-band bottom, so by this method it pins the Fermi level there first."]}, "run_times": {"this_property": ["Our DFT code, r²SCAN single point (26 atoms, 48 k-points): 14 s on 4 vCPUs (Intel Xeon).", "Our DFT code, HSE06 single point with band energies (26 atoms, 48 k-points, bands at 1 k-point): 59 s on 16 vCPUs (AMD EPYC).", "Our DFT code, r²SCAN single point with band energies (26 atoms, 75 k-points, bands at 4 k-points): 21 s on 4 vCPUs (Intel Xeon).", "Our DFT code, r²SCAN DFPT Γ-point phonons, permittivity and Born charges with their ground state (26 atoms, 75 k-points, further k-points of its own for the field's response): 3.0 min on 16 vCPUs (Intel Xeon).", "pydefect, finite-size charge corrections, 173 runs: 2 to 4 s each on 4 vCPUs, summing to 7.8 min.", "Its runs, timed or not, include those on the perfect crystal, and any on an element, but not those behind its hull of competing phases."]}}